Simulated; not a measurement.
{"formula": "LuVO4", "space_group": "I4_1/amd", "property": "a calculation that gave no result", "of": {"calculation": "a search for hops corrected by DFT", "settings": {"ion": "O", "by": "vacancy", "directions": 1}}, "method": {"name": "a search for hops corrected by DFT, for the crystal as relaxed in r²SCAN", "program": "UPET 0.3.1, and the DFT code"}, "notes": ["The remaining notes are on the crystal's structure and ground state.", "In our tests on thirteen oxides of pentavalent V, the gap in r²SCAN was from 13% narrower than the measured one to 30% wider, and more often wider."], "structure": {"origin_choice": 2, "cell": {"a": 7.016, "c": 6.215}, "sites": [["Lu", "4a", 0, 0.75, 0.125], ["V", "4b", 0, 0.25, 0.375], ["O", "16h", 0, 0.0631, 0.1996]], "relaxed_in": "r²SCAN", "starting_structure": "a measured one from the Crystallography Open Database"}, "ground_state": {"method": "r²SCAN", "program": "dft", "energy_above_hull_meV_per_atom": 0, "magnetic_order": "none"}, "notes_on_the_results": {"notes": ["No barrier is given for O by vacancies, since DFT didn't settle the saddle in 10 steps from the learned potential's structure. The search ran in the learned potential PET-MAD, in a supercell of 48 atoms that repeats every 9.4 Å, with the crystal's lattice held. The vacancy is made by removing O²⁻, against a uniform background charge. Energies are counted from the vacancy's lowest form, and the potential's values, in the same supercell, are in brackets. Those come from structures that the potential relaxed and DFT didn't. The hop calculated in r²SCAN is one of 2.99 Å, with its saddle at 0.04 eV (1.05). DFT's steps broke off before they had settled the saddle at 0.04 eV, so that energy is only the last step's, and is no result. The potential's own energies, on structures that it relaxed and DFT didn't, give 1.05 eV in this supercell. Taken as they stand, DFT's give a path in all three directions at 0.04 eV. That figure comes from a run that broke down, so it is no result. The potential's own figures are also in doubt, since the top of a hop that may decide the barrier changes from 1.05 to 0.00 eV between supercells of 48 and 288 atoms. So large a fall of the potential's barrier probably isn't an effect of the cell's size. In 16 of 18 such falls that we tested, the saddle had slid off as it was relaxed again in the larger cell. Within one search, any second potential only recalculates the energies, with no atom moved, and its figures aren't given here."]}, "run_times": {"this_calculation": ["The learned potential PET-MAD, relaxations and nudged elastic bands for a vacancy's hops (47 atoms, at least 6 paths, minima and saddles relaxed again with 287 atoms): 11 min on 16 vCPUs (Intel Xeon).", "The learned potential PET-MAD, finite-difference Hessian to precondition DFT's steps, 2 runs (47 atoms): 23 to 34 s each on 4 vCPUs (Intel Xeon).", "r²SCAN single point, 15 runs (47 atoms, 1 k-point, charged cell): 7 to 12 s each on 4 vCPUs (AMD EPYC), summing to 1.9 min.", "Together these used 3.0 vCPU-hours."]}}